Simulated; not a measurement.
{"formula": "Ba3InS4Cl", "space_group": "I4/mcm", "property": "relaxed structure and ground state", "method": {"name": "r²SCAN0", "program": "dft", "in_general": "The crystal is relaxed with density functional theory in a plane-wave PAW code, using r²SCAN0, a hybrid of r²SCAN with a quarter of exact exchange, with spin. DFT starts from a learned potential's guess (PET-MAD or PET-OMat) where that lies near the starting structure, and from the starting structure too where the guess goes far. A few collinear magnetic orders are tried wherever a moment survives, and the relaxation keeps the starting symmetry unless such an order lowers it. All this is at 0 K, for perfectly ordered crystals, without zero-point energy, spin–orbit coupling, a Hubbard U or long-range dispersion forces. Here r²SCAN relaxes each crystal first and searches its magnetic orders. r²SCAN0 then relaxes it again on a coarser k-mesh, and its energy is corrected to the usual mesh by the change that r²SCAN shows between the two. In HSE06, where we tested it, that leaves an error of about 2 meV per atom in an insulator, and up to 20 in a metal. Where both functionals give a crystal no moments and a gap of over 0.15 eV, and r²SCAN shows that the coarser mesh displaces its structure, that is corrected in the same way.", "caveats": ["Here k is in the reciprocal axes of the conventional cell. r²SCAN0 is meant for wide gaps. In our tests, those that it put under 5 eV were 0.8 eV too wide on average."]}, "structure": {"cell": {"a": 8.391, "c": 14.439}, "sites": [["Ba", "4a", 0, 0, 0.25], ["Ba", "8h", 0.1545, 0.6545, 0], ["In", "4b", 0, 0.5, 0.25], ["S", "16l", 0.1577, 0.6577, 0.3575], ["Cl", "4c", 0, 0, 0]], "relaxed_in": "r²SCAN0", "starting_structure": "a measured one from the Crystallography Open Database", "before_relaxation": {"space_group": "I4/mcm", "cell": {"a": 8.361, "c": 14.381}, "sites": [["Ba", "4a", 0, 0, 0.25], ["Ba", "8h", 0.1543, 0.6543, 0], ["In", "4b", 0, 0.5, 0.25], ["S", "16l", 0.1579, 0.6579, 0.3578], ["Cl", "4c", 0, 0, 0]]}}, "values": {"volume_Å3_per_atom": 28.24, "density_g_per_cm3": 4.51, "formation_energy_eV_per_atom": -2.199, "band_gap_eV": 4.9, "least_direct_gap_eV": 5.01, "magnetic_order": "none"}, "measured": ["Measured at an unlisted temperature: a = 8.361 Å and c = 14.381 Å (Pan et al., Journal of Solid State Chemistry, 2014; COD 1562238). The relaxed volume is 1.1% larger. In the measured cell, the relaxed fractional coordinates put every atom within 0.01 Å of its measured place."], "notes_on_the_results": {"notes": ["Relaxed Ba₃InS₄Cl: space group I4/mcm, 18 atoms in the primitive cell, 28.24 Å³ per atom, 4.51 g/cm³", "Neighbours: Ba1 has 8 S at 3.52 Å and 2 Cl at 3.61 Å. Ba2 has 6 S (2 at 3.03 and 4 at 3.33 Å) and 2 Cl at 3.18 Å. In has 4 S at 2.43 Å [InS₄ tetrahedron, angles 101 to 114°]. S has 1 In at 2.43 Å and 5 Ba (1 at 3.03, 2 at 3.33 and 2 at 3.52 Å). Cl has 6 Ba (4 at 3.18 and 2 at 3.61 Å). The shortest Ba–Ba distance is 3.67 Å.", "Formation energy: −2.199 eV per atom, from bcc Ba (space group Im-3m), tetragonal In (space group I4/mmm), orthorhombic S₈ (space group Fddd) and Cl₂ molecules.", "Magnetism: no moments.", "r²SCAN had relaxed the crystal to 28.46 Å³ per atom.", "Band gap (r²SCAN0): 4.90 eV, indirect, from Γ to the zone-boundary point k = (0, 0, 1). The least direct gap is 5.01 eV, at the zone-boundary point k = (0, 0, 1). On this structure r²SCAN's gap is 3.34 eV, and its least direct gap is 3.42 eV. Here k is in the reciprocal axes of the conventional cell. r²SCAN0 is meant for wide gaps. In our tests, those that it put under 5 eV were 0.8 eV too wide on average."]}, "run_times": {"this_calculation": ["r²SCAN single point, 4 runs (18 atoms): from 9 s to 19 s (both of those: 75 k-points) on 4 vCPUs (AMD EPYC), summing to 51 s.", "r²SCAN relaxation (18 atoms, 16 k-points, 4 steps): 9 s on 4 vCPUs (AMD EPYC).", "r²SCAN0 relaxation (18 atoms, 2×2×2 k-mesh, 4 steps): 56 s on 16 vCPUs (Intel Xeon).", "r²SCAN single point with band energies (18 atoms, 16 k-points, bands at 38 k-points): 18 s on 16 vCPUs (Intel Xeon).", "r²SCAN single point with band energies, 2 runs (18 atoms, 16 k-points): 9 s (bands at 6 k-points) and 15 s (bands at 19 k-points) on 4 vCPUs (AMD EPYC).", "r²SCAN0 single point with band energies (18 atoms, 16 k-points, bands at 4 k-points): 34 s on 16 vCPUs (AMD EPYC).", "Together these used 34 vCPU-minutes."]}}